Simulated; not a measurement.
{"material": "amorphous Si₀.₆Hf₀.₄O₂ on InGaAs₂", "family": "amorphous insulators on silicon, germanium and other cubic channels", "design": {"channel": "InGaAs2", "host": "Si", "guest": "Hf", "share": 0.4, "nitrogen": 0}, "what": "one periodic stack of amorphous Si₀.₆Hf₀.₄O₂ and InGaAs₂(001), with two interfaces", "formula": "Ga24Hf20In24As40O112Si30", "method": "A stack is periodic, with two abrupt interfaces on InGaAs₂(001), and has no native oxide, interlayer, hydrogen or fixed charge. Both of the channel's faces end in Ga and In. The insulator has just enough extra anions to take the electrons of the faces' cut bonds. The channel is an unstrained, ordered cell of eight atoms, and not a random alloy. The insulator was melted and quenched between the faces by the learned potential PET-MAD, with every mass set to 25 u, under restraints that keep the channel whole, its back bonds free of anions, the anions apart and the film unpolarised. Then r²SCAN relaxed it for up to about eight steps at one k-point, with the channel's inner planes held, and lined up the two sides by the potentials at their atoms. The insulator's edges are medians over 6 cells of the glass alone, which PET-MAD quenched and r²SCAN relaxed. They are from PBE0 with 1/ε∞ of exact exchange, in one snapshot of PET-MAD's zero-point and 300 K vibrations. The channel's edges are HSE06's at r²SCAN's lattice, with the valence edge raised as spin–orbit coupling raises r²SCAN's. The code is our DFT code, but for the channel's lattice and spin–orbit shift and the glass's ε∞, which are VASP's.", "check_against_measurements": {"summary": "This method failed its check, against internal photoemission from one group on 12 channels and photoemission from seven groups on silicon. Between channels, a change in the insulator's conduction edge over the channel's valence edge was 0.68 eV off (root mean square), where 0.5 was allowed and predicting no change gives 0.70. A change of insulator was 0.69 eV off for electrons, against 0.64, and 0.87 for holes, against 0.92. Without silica, both were about twice as far off as predicting no change. Against internal photoemission, the conduction edges of insulators other than silica lay 0.5 eV too low on silicon, on average, and 0.5 eV too high on germanium. Barriers for holes were 0.7 eV too high on average, and Al₂O₃'s and HfO₂'s on silicon 0.9 to 2.3 eV too high. Nine of the alloy channels weren't compared, SiGe among them. The channel's gap, which the barrier for electrons subtracts, is unchecked, as are the density, the permittivity and the bonds.", "properties": {}}, "caveats": ["The potential feels no long-range field, and it sets where the ions near the interface end up, and so the interface's dipole. Melting eight pairs again in r²SCAN moved their mean barriers by up to 0.7 eV, and the standard errors leave that out.", "A stack has a gap if r²SCAN gives it over 0.3 eV at its one k-point. The others are averaged in, and the mean is unsound if they are the majority.", "By our own rule, a cell is partly crystallised if its cations' strongest Bragg peak is over half a perfect crystal's. Glassy ones have 0.15 to 0.4 of it, and some lie between.", "The hybrid's gaps of these glasses can miss those of real films by about 2 eV either way. Silica's is 9.9 eV against a measured 8.9 (Afanas'ev and Stesmans, 2000)."], "this_stack": {"electron_barrier_ev": 4.193, "hole_barrier_ev": 3.267, "r2scan_gap_at_one_k_point_ev": 1.293}, "mean_of_all_stacks": {"electron_barrier_ev": 3.613, "hole_barrier_ev": 3.847, "percent_with_a_gap": 100.0}, "partly_crystallised": false, "strongest_bragg_peak_of_the_cations": 0.204, "mean_atom_of_the_channel_faces": {"bonds_to_insulator_anions": 2.125, "bonds_to_insulator_cations": 0.188, "bonds_along_the_face": 0.0, "share_with_under_four_bonds": 0.0}, "largest_force_left_ev_angstrom": 0.118, "quench_ps": 13.8, "structure_from_learned_potential": {"lattice_angstrom": [[11.782, 0.0, 0.0], [0.0, 11.782, 0.0], [0.0, 0.0, 33.367]], "sites_fractional": [["Ga", 0.0361, 0.0179, 0.4415], ["In", 0.2501, 0.261, 0.4312], ["Ga", 0.0, 0.5186, 0.439], ["In", 0.2938, 0.7517, 0.4385], ["Ga", 0.5055, 0.9953, 0.4266], ["In", 0.7385, 0.2337, 0.4444], ["Ga", 0.5037, 0.4713, 0.4451], ["In", 0.7396, 0.7201, 0.4432], ["As", 0.1087, 0.3874, 0.394], ["As", 0.3829, 0.1267, 0.3922], ["As", 0.1314, 0.8702, 0.4006], ["As", 0.4152, 0.6191, 0.3963], ["As", 0.6198, 0.3657, 0.3974], ["As", 0.8944, 0.1269, 0.4009], ["As", 0.6285, 0.862, 0.3945], ["As", 0.8892, 0.638, 0.3943], ["Ga", 0.9987, 0.2552, 0.3529], ["In", 0.2475, 0.9965, 0.3516], ["Ga", 0.0069, 0.7576, 0.3525], ["In", 0.2581, 0.5075, 0.3542], ["Ga", 0.5017, 0.2514, 0.3513], ["In", 0.7579, 0.0039, 0.3538], ["Ga", 0.5055, 0.7511, 0.3506], ["In", 0.7537, 0.5027, 0.3539], ["As", 0.1151, 0.125, 0.309], ["As", 0.385, 0.375, 0.309], ["As", 0.1151, 0.625, 0.309], ["As", 0.385, 0.875, 0.309], ["As", 0.6151, 0.125, 0.309], ["As", 0.885, 0.375, 0.309], ["As", 0.6151, 0.625, 0.309], ["As", 0.885, 0.875, 0.309], ["Ga", 0.0, 0.0, 0.2648], ["In", 0.25, 0.25, 0.2648], ["Ga", 0.0, 0.5, 0.2648], ["In", 0.25, 0.75, 0.2648], ["Ga", 0.5, 0.0, 0.2648], ["In", 0.75, 0.25, 0.2648], ["Ga", 0.5, 0.5, 0.2648], ["In", 0.75, 0.75, 0.2648], ["As", 0.1151, 0.375, 0.2207], ["As", 0.385, 0.125, 0.2207], ["As", 0.1151, 0.875, 0.2207], ["As", 0.385, 0.625, 0.2207], ["As", 0.6151, 0.375, 0.2207], ["As", 0.885, 0.125, 0.2207], ["As", 0.6151, 0.875, 0.2207], ["As", 0.885, 0.625, 0.2207], ["Ga", 0.0, 0.25, 0.1765], ["In", 0.25, 0.0, 0.1765], ["Ga", 0.0, 0.75, 0.1765], ["In", 0.25, 0.5, 0.1765], ["Ga", 0.5, 0.25, 0.1765], ["In", 0.75, 0.0, 0.1765], ["Ga", 0.5, 0.75, 0.1765], ["In", 0.75, 0.5, 0.1765], ["As", 0.1151, 0.125, 0.1324], ["As", 0.385, 0.375, 0.1324], ["As", 0.1151, 0.625, 0.1324], ["As", 0.385, 0.875, 0.1324], ["As", 0.6151, 0.125, 0.1324], ["As", 0.885, 0.375, 0.1324], ["As", 0.6151, 0.625, 0.1324], ["As", 0.885, 0.875, 0.1324], ["Ga", 0.9977, 0.0061, 0.088], ["In", 0.2464, 0.2543, 0.0867], ["Ga", 0.0006, 0.5008, 0.0859], ["In", 0.2421, 0.7568, 0.0904], ["Ga", 0.5011, 0.0066, 0.0886], ["In", 0.7444, 0.25, 0.0858], ["Ga", 0.4914, 0.5035, 0.0873], ["In", 0.7436, 0.7559, 0.0879], ["As", 0.1251, 0.3887, 0.0375], ["As", 0.398, 0.1411, 0.0452], ["As", 0.1156, 0.8849, 0.0454], ["As", 0.3572, 0.6213, 0.0465], ["As", 0.6039, 0.378, 0.0422], ["As", 0.886, 0.1279, 0.0392], ["As", 0.6145, 0.885, 0.0419], ["As", 0.8753, 0.6269, 0.044], ["Ga", 0.987, 0.279, 0.9984], ["In", 0.2812, 0.9952, 0.0085], ["Ga", 0.0054, 0.7456, 0.0053], ["In", 0.2366, 0.5292, 0.9823], ["Ga", 0.4463, 0.3178, 0.993], ["In", 0.7753, 0.978, 0.9943], ["Ga", 0.473, 0.7566, 0.0105], ["In", 0.7422, 0.5004, 0.9981], ["Si", 0.7865, 0.7329, 0.7773], ["Hf", 0.7741, 0.3609, 0.7091], ["Si", 0.6687, 0.3699, 0.6261], ["Si", 0.3382, 0.4994, 0.636], ["Hf", 0.3394, 0.5917, 0.878], ["O", 0.9124, 0.2699, 0.7027], ["O", 0.0081, 0.0703, 0.698], ["O", 0.8009, 0.4253, 0.7609], ["O", 0.447, 0.2753, 0.8163], ["Si", 0.6307, 0.7147, 0.7111], ["O", 0.4111, 0.4809, 0.6772], ["O", 0.2358, 0.6963, 0.769], ["O", 0.6371, 0.0628, 0.6157], ["O", 0.8969, 0.8876, 0.5738], ["Hf", 0.6721, 0.9202, 0.8149], ["O", 0.4669, 0.6042, 0.9154], ["O", 0.553, 0.3516, 0.6016], ["O", 0.0699, 0.202, 0.7548], ["Si", 0.7337, 0.1502, 0.768], ["Hf", 0.0817, 0.636, 0.907], ["O", 0.7304, 0.2097, 0.8111], ["O", 0.3625, 0.0659, 0.5871], ["Hf", 0.8487, 0.6628, 0.6653], ["O", 0.4105, 0.9543, 0.668], ["O", 0.8653, 0.113, 0.7578], ["Si", 0.9615, 0.1659, 0.7293], ["O", 0.981, 0.7881, 0.8986], ["Si", 0.1612, 0.6232, 0.5097], ["O", 0.3407, 0.946, 0.7597], ["Hf", 0.5348, 0.3366, 0.5431], ["O", 0.5666, 0.5989, 0.7234], ["O", 0.0943, 0.5146, 0.7366], ["Hf", 0.7407, 0.2968, 0.8618], ["O", 0.749, 0.0449, 0.5111], ["O", 0.836, 0.62, 0.7948], ["O", 0.2155, 0.3249, 0.7894], ["O", 0.3797, 0.6883, 0.6991], ["O", 0.1864, 0.3193, 0.4894], ["O", 0.7525, 0.9543, 0.8667], ["O", 0.402, 0.4242, 0.8643], ["Si", 0.8517, 0.4832, 0.8008], ["Si", 0.9629, 0.8585, 0.6148], ["Si", 0.7733, 0.5505, 0.5753], ["Si", 0.5274, 0.5534, 0.9542], ["O", 0.3218, 0.04, 0.9466], ["O", 0.4253, 0.874, 0.8967], ["Si", 0.264, 0.0613, 0.5534], ["O", 0.0702, 0.4234, 0.6646], ["Si", 0.1137, 0.2087, 0.5043], ["O", 0.7715, 0.7884, 0.4964], ["O", 0.2452, 0.5296, 0.8277], ["Si", 0.4087, 0.9294, 0.5066], ["O", 0.0417, 0.9636, 0.6302], ["O", 0.9839, 0.5012, 0.9157], ["O", 0.2786, 0.6238, 0.4821], ["Hf", 0.1706, 0.7316, 0.6509], ["O", 0.4963, 0.4641, 0.5022], ["Si", 0.7527, 0.1368, 0.6187], ["O", 0.8896, 0.4053, 0.9824], ["Hf", 0.3125, 0.4349, 0.5063], ["O", 0.5132, 0.9121, 0.8267], ["O", 0.9797, 0.2292, 0.511], ["Si", 0.6166, 0.0701, 0.5063], ["O", 0.6434, 0.484, 0.9484], ["O", 0.1752, 0.165, 0.5456], ["O", 0.7527, 0.4136, 0.5873], ["O", 0.2355, 0.73, 0.8997], ["Hf", 0.032, 0.1282, 0.8817], ["O", 0.0935, 0.6678, 0.9688], ["O", 0.1364, 0.9009, 0.7824], ["O", 0.3551, 0.8361, 0.9836], ["O", 0.9989, 0.3688, 0.5791], ["O", 0.4274, 0.4672, 0.9747], ["O", 0.0271, 0.7336, 0.7665], ["O", 0.1861, 0.9488, 0.5588], ["Si", 0.458, 0.2934, 0.8643], ["Hf", 0.8529, 0.9135, 0.5185], ["O", 0.386, 0.1999, 0.8897], ["Si", 0.7999, 0.0361, 0.9012], ["O", 0.357, 0.8289, 0.5334], ["O", 0.815, 0.3552, 0.9104], ["O", 0.8266, 0.524, 0.5304], ["Si", 0.3036, 0.1674, 0.9269], ["O", 0.8856, 0.5086, 0.6938], ["Hf", 0.8758, 0.3085, 0.5486], ["O", 0.8489, 0.6076, 0.6089], ["O", 0.6596, 0.7659, 0.7894], ["O", 0.0698, 0.1829, 0.632], ["O", 0.4268, 0.5698, 0.6068], ["O", 0.1771, 0.1583, 0.9087], ["O", 0.8749, 0.8204, 0.6496], ["Si", 0.7751, 0.4745, 0.4873], ["O", 0.7227, 0.0388, 0.9405], ["O", 0.2818, 0.3845, 0.6181], ["O", 0.8472, 0.1529, 0.8803], ["O", 0.3583, 0.3992, 0.4477], ["O", 0.0675, 0.6785, 0.8434], ["O", 0.5999, 0.0953, 0.4577], ["O", 0.124, 0.9139, 0.9413], ["O", 0.9758, 0.9461, 0.4831], ["Hf", 0.1177, 0.3378, 0.6198], ["O", 0.3307, 0.2582, 0.9629], ["O", 0.9304, 0.0024, 0.9188], ["O", 0.1549, 0.7405, 0.5348], ["O", 0.0256, 0.6486, 0.677], ["Hf", 0.3498, 0.4094, 0.802], ["O", 0.799, 0.1858, 0.5757], ["O", 0.3919, 0.5001, 0.7546], ["O", 0.6686, 0.0293, 0.7718], ["O", 0.854, 0.8409, 0.7989], ["O", 0.0548, 0.759, 0.6091], ["Si", 0.0257, 0.5166, 0.6962], ["O", 0.2944, 0.9135, 0.8369], ["Si", 0.1486, 0.786, 0.7517], ["O", 0.4046, 0.7122, 0.842], ["O", 0.2194, 0.5278, 0.9204], ["O", 0.7224, 0.2531, 0.6438], ["Hf", 0.3916, 0.8545, 0.7143], ["O", 0.689, 0.2305, 0.7319], ["O", 0.2749, 0.7904, 0.6062], ["Si", 0.9246, 0.3889, 0.9339], ["Si", 0.1395, 0.2137, 0.7957], ["Hf", 0.1119, 0.5776, 0.7929], ["Hf", 0.2905, 0.867, 0.9294], ["O", 0.6856, 0.5548, 0.4641], ["Hf", 0.5524, 0.6761, 0.6139], ["Si", 0.4136, 0.8465, 0.8495], ["O", 0.8819, 0.4346, 0.4605], ["O", 0.7278, 0.346, 0.5019], ["O", 0.9186, 0.8519, 0.9737], ["O", 0.5847, 0.291, 0.8812], ["Si", 0.996, 0.0794, 0.6504], ["O", 0.522, 0.8322, 0.6005], ["O", 0.3328, 0.0438, 0.5105], ["O", 0.6609, 0.6952, 0.662], ["O", 0.7734, 0.4425, 0.837], ["O", 0.2308, 0.5822, 0.6439], ["O", 0.0045, 0.2739, 0.9418], ["Si", 0.9931, 0.8849, 0.9329], ["O", 0.188, 0.8218, 0.7057], ["O", 0.86, 0.0795, 0.6396], ["O", 0.6518, 0.6125, 0.5725], ["O", 0.3749, 0.3175, 0.5412], ["O", 0.5756, 0.1816, 0.5293], ["O", 0.1325, 0.1284, 0.4638], ["O", 0.5582, 0.8274, 0.717], ["O", 0.0562, 0.6087, 0.4788], ["O", 0.6806, 0.4517, 0.6634], ["O", 0.2239, 0.1043, 0.8004], ["Si", 0.2543, 0.9735, 0.7959], ["Hf", 0.4849, 0.9856, 0.6176], ["Si", 0.4315, 0.5664, 0.7153], ["O", 0.5392, 0.9604, 0.5185], ["O", 0.564, 0.6592, 0.9832], ["Si", 0.2385, 0.8211, 0.5613], ["O", 0.0416, 0.9813, 0.8514], ["O", 0.1896, 0.514, 0.5372], ["O", 0.9858, 0.4704, 0.8077], ["Hf", 0.0092, 0.833, 0.8265], ["O", 0.4104, 0.894, 0.4589], ["O", 0.7676, 0.7189, 0.7262], ["O", 0.0575, 0.2207, 0.8345]]}, "structure_after_r2scan": {"lattice_angstrom": [[11.782, 0.0, 0.0], [0.0, 11.782, 0.0], [0.0, 0.0, 33.367]], "sites_fractional": [["Ga", 0.0308, 0.0121, 0.4427], ["In", 0.2439, 0.2497, 0.4322], ["Ga", 0.9941, 0.5045, 0.4399], ["In", 0.2877, 0.748, 0.4391], ["Ga", 0.5035, 0.9911, 0.4263], ["In", 0.7367, 0.2295, 0.4458], ["Ga", 0.4887, 0.4642, 0.4434], ["In", 0.7423, 0.7153, 0.4471], ["As", 0.1061, 0.3801, 0.3946], ["As", 0.382, 0.1234, 0.3922], ["As", 0.1267, 0.8664, 0.4012], ["As", 0.4101, 0.6178, 0.396], ["As", 0.6179, 0.3625, 0.3986], ["As", 0.8912, 0.1239, 0.4016], ["As", 0.6293, 0.8561, 0.3963], ["As", 0.8878, 0.6331, 0.396], ["Ga", 0.9955, 0.2512, 0.3528], ["In", 0.2449, 0.9932, 0.352], ["Ga", 0.0038, 0.7537, 0.3529], ["In", 0.2539, 0.5037, 0.3546], ["Ga", 0.5006, 0.2501, 0.3515], ["In", 0.755, 0.0005, 0.3546], ["Ga", 0.5047, 0.7501, 0.3509], ["In", 0.7512, 0.5005, 0.3546], ["As", 0.1151, 0.125, 0.309], ["As", 0.385, 0.375, 0.309], ["As", 0.1151, 0.625, 0.309], ["As", 0.385, 0.875, 0.309], ["As", 0.6151, 0.125, 0.309], ["As", 0.885, 0.375, 0.309], ["As", 0.6151, 0.625, 0.309], ["As", 0.885, 0.875, 0.309], ["Ga", 0.0, 0.0, 0.2648], ["In", 0.25, 0.25, 0.2648], ["Ga", 0.0, 0.5, 0.2648], ["In", 0.25, 0.75, 0.2648], ["Ga", 0.5, 0.0, 0.2648], ["In", 0.75, 0.25, 0.2648], ["Ga", 0.5, 0.5, 0.2648], ["In", 0.75, 0.75, 0.2648], ["As", 0.1151, 0.375, 0.2207], ["As", 0.385, 0.125, 0.2207], ["As", 0.1151, 0.875, 0.2207], ["As", 0.385, 0.625, 0.2207], ["As", 0.6151, 0.375, 0.2207], ["As", 0.885, 0.125, 0.2207], ["As", 0.6151, 0.875, 0.2207], ["As", 0.885, 0.625, 0.2207], ["Ga", 0.0, 0.25, 0.1765], ["In", 0.25, 0.0, 0.1765], ["Ga", 0.0, 0.75, 0.1765], ["In", 0.25, 0.5, 0.1765], ["Ga", 0.5, 0.25, 0.1765], ["In", 0.75, 0.0, 0.1765], ["Ga", 0.5, 0.75, 0.1765], ["In", 0.75, 0.5, 0.1765], ["As", 0.1151, 0.125, 0.1324], ["As", 0.385, 0.375, 0.1324], ["As", 0.1151, 0.625, 0.1324], ["As", 0.385, 0.875, 0.1324], ["As", 0.6151, 0.125, 0.1324], ["As", 0.885, 0.375, 0.1324], ["As", 0.6151, 0.625, 0.1324], ["As", 0.885, 0.875, 0.1324], ["Ga", 0.997, 0.005, 0.0884], ["In", 0.2475, 0.254, 0.0873], ["Ga", 0.9999, 0.5006, 0.0866], ["In", 0.2433, 0.7555, 0.0908], ["Ga", 0.5029, 0.0052, 0.0887], ["In", 0.7448, 0.2503, 0.086], ["Ga", 0.4931, 0.5016, 0.0873], ["In", 0.7447, 0.7544, 0.0879], ["As", 0.1254, 0.3892, 0.04], ["As", 0.3981, 0.1398, 0.0453], ["As", 0.115, 0.8822, 0.0465], ["As", 0.3549, 0.6151, 0.0479], ["As", 0.5991, 0.371, 0.043], ["As", 0.8848, 0.1252, 0.0407], ["As", 0.6128, 0.8824, 0.0424], ["As", 0.8728, 0.6213, 0.0446], ["Ga", 0.9866, 0.2778, 0.0029], ["In", 0.2781, 0.9918, 0.0096], ["Ga", 0.0061, 0.7394, 0.0079], ["In", 0.232, 0.5248, 0.9838], ["Ga", 0.4338, 0.3072, 0.9934], ["In", 0.774, 0.9753, 0.996], ["Ga", 0.4712, 0.7512, 0.0127], ["In", 0.7364, 0.4943, 0.9992], ["Si", 0.7775, 0.7191, 0.7784], ["Hf", 0.7697, 0.3524, 0.7126], ["Si", 0.6674, 0.352, 0.6275], ["Si", 0.3333, 0.4862, 0.6382], ["Hf", 0.3356, 0.5871, 0.8805], ["O", 0.9017, 0.2564, 0.7024], ["O", 0.9951, 0.0536, 0.7026], ["O", 0.8076, 0.411, 0.7646], ["O", 0.4432, 0.27, 0.82], ["Si", 0.6247, 0.6974, 0.7114], ["O", 0.4048, 0.4644, 0.6796], ["O", 0.2341, 0.6921, 0.7693], ["O", 0.6409, 0.0374, 0.6127], ["O", 0.8882, 0.8896, 0.5771], ["Hf", 0.6677, 0.9088, 0.8156], ["O", 0.4556, 0.6054, 0.9211], ["O", 0.5564, 0.3491, 0.5998], ["O", 0.0674, 0.2035, 0.7525], ["Si", 0.7279, 0.1448, 0.7721], ["Hf", 0.0743, 0.6295, 0.9088], ["O", 0.7173, 0.2007, 0.8157], ["O", 0.359, 0.0507, 0.5864], ["Hf", 0.8443, 0.6511, 0.6673], ["O", 0.4202, 0.9335, 0.6638], ["O", 0.8635, 0.1172, 0.7637], ["Si", 0.9546, 0.1586, 0.731], ["O", 0.9698, 0.7663, 0.9095], ["Si", 0.1523, 0.6142, 0.5096], ["O", 0.3411, 0.9414, 0.7548], ["Hf", 0.534, 0.3348, 0.5414], ["O", 0.5657, 0.5798, 0.7249], ["O", 0.0907, 0.5068, 0.7384], ["Hf", 0.7378, 0.2886, 0.8659], ["O", 0.7414, 0.0412, 0.5115], ["O", 0.8331, 0.6102, 0.7969], ["O", 0.2124, 0.3193, 0.7919], ["O", 0.3827, 0.6737, 0.7005], ["O", 0.18, 0.3123, 0.4909], ["O", 0.7464, 0.9444, 0.8675], ["O", 0.4002, 0.4211, 0.8675], ["Si", 0.8538, 0.4741, 0.8041], ["Si", 0.9548, 0.8477, 0.6164], ["Si", 0.7763, 0.5301, 0.578], ["Si", 0.5219, 0.5464, 0.9572], ["O", 0.3114, 0.0359, 0.9486], ["O", 0.4075, 0.881, 0.8955], ["Si", 0.2594, 0.0521, 0.5531], ["O", 0.0666, 0.4108, 0.6667], ["Si", 0.1095, 0.2002, 0.5054], ["O", 0.7697, 0.7857, 0.5005], ["O", 0.2418, 0.5252, 0.8298], ["Si", 0.4032, 0.9241, 0.5056], ["O", 0.039, 0.9447, 0.6354], ["O", 0.9779, 0.4948, 0.9193], ["O", 0.2665, 0.6159, 0.4805], ["Hf", 0.1621, 0.7202, 0.6478], ["O", 0.4891, 0.4604, 0.5001], ["Si", 0.7513, 0.1181, 0.6185], ["O", 0.8863, 0.401, 0.9864], ["Hf", 0.3058, 0.4281, 0.5064], ["O", 0.5091, 0.9064, 0.8275], ["O", 0.9752, 0.2169, 0.5116], ["Si", 0.6086, 0.066, 0.5072], ["O", 0.6372, 0.4779, 0.9493], ["O", 0.1715, 0.1574, 0.5469], ["O", 0.7644, 0.3955, 0.593], ["O", 0.228, 0.7238, 0.9016], ["Hf", 0.0273, 0.1107, 0.8786], ["O", 0.0945, 0.6583, 0.9723], ["O", 0.1347, 0.897, 0.776], ["O", 0.3552, 0.8325, 0.9854], ["O", 0.0024, 0.3481, 0.5814], ["O", 0.4223, 0.4582, 0.9775], ["O", 0.0257, 0.7273, 0.7625], ["O", 0.179, 0.9411, 0.5583], ["Si", 0.455, 0.2897, 0.8679], ["Hf", 0.8484, 0.9139, 0.521], ["O", 0.3808, 0.1988, 0.8936], ["Si", 0.7967, 0.025, 0.9017], ["O", 0.3488, 0.8216, 0.531], ["O", 0.8141, 0.3398, 0.9155], ["O", 0.8347, 0.5, 0.5342], ["Si", 0.2913, 0.1624, 0.9281], ["O", 0.8826, 0.4986, 0.6965], ["Hf", 0.8761, 0.2969, 0.5507], ["O", 0.8449, 0.597, 0.6111], ["O", 0.6528, 0.7503, 0.7931], ["O", 0.0702, 0.1645, 0.638], ["O", 0.4229, 0.5559, 0.6092], ["O", 0.1682, 0.1475, 0.9074], ["O", 0.8689, 0.8081, 0.6518], ["Si", 0.7766, 0.4635, 0.4899], ["O", 0.7215, 0.0321, 0.9416], ["O", 0.2775, 0.3702, 0.6212], ["O", 0.8461, 0.1423, 0.8813], ["O", 0.3485, 0.39, 0.4473], ["O", 0.0598, 0.6832, 0.8422], ["O", 0.5912, 0.092, 0.4588], ["O", 0.1179, 0.907, 0.9444], ["O", 0.9705, 0.9434, 0.485], ["Hf", 0.1157, 0.3188, 0.6235], ["O", 0.311, 0.2536, 0.9649], ["O", 0.9267, 0.9879, 0.9183], ["O", 0.1452, 0.7344, 0.533], ["O", 0.0221, 0.6367, 0.6772], ["Hf", 0.3466, 0.4028, 0.805], ["O", 0.803, 0.1703, 0.5768], ["O", 0.3886, 0.4902, 0.7571], ["O", 0.6688, 0.0204, 0.7733], ["O", 0.8467, 0.8313, 0.7961], ["O", 0.0417, 0.7453, 0.6076], ["Si", 0.0229, 0.5064, 0.6976], ["O", 0.2882, 0.9044, 0.8313], ["Si", 0.1491, 0.7766, 0.7478], ["O", 0.4006, 0.7081, 0.8452], ["O", 0.2152, 0.5216, 0.922], ["O", 0.7079, 0.2294, 0.6437], ["Hf", 0.3927, 0.8416, 0.7115], ["O", 0.6823, 0.226, 0.7363], ["O", 0.2666, 0.7777, 0.6036], ["Si", 0.9236, 0.3808, 0.938], ["Si", 0.1362, 0.2071, 0.7939], ["Hf", 0.1114, 0.5732, 0.7942], ["Hf", 0.2829, 0.8601, 0.9317], ["O", 0.6946, 0.5536, 0.4695], ["Hf", 0.5527, 0.6564, 0.6128], ["Si", 0.4047, 0.8441, 0.8489], ["O", 0.8787, 0.4164, 0.4621], ["O", 0.7188, 0.3389, 0.5043], ["O", 0.9165, 0.854, 0.9798], ["O", 0.5813, 0.2875, 0.8853], ["Si", 0.9916, 0.062, 0.6544], ["O", 0.5224, 0.8096, 0.597], ["O", 0.3258, 0.0373, 0.5098], ["O", 0.6542, 0.6787, 0.6626], ["O", 0.7777, 0.4323, 0.8409], ["O", 0.2278, 0.5719, 0.6456], ["O", 0.0095, 0.2729, 0.9476], ["Si", 0.987, 0.8751, 0.9372], ["O", 0.1912, 0.8075, 0.7021], ["O", 0.8574, 0.0652, 0.6419], ["O", 0.651, 0.5825, 0.5727], ["O", 0.3729, 0.3174, 0.5425], ["O", 0.5679, 0.1756, 0.5313], ["O", 0.1305, 0.1202, 0.4651], ["O", 0.5568, 0.8117, 0.7193], ["O", 0.0432, 0.5923, 0.4815], ["O", 0.6766, 0.432, 0.6657], ["O", 0.2205, 0.0972, 0.7965], ["Si", 0.2533, 0.9672, 0.7905], ["Hf", 0.487, 0.9656, 0.6126], ["Si", 0.4295, 0.551, 0.7168], ["O", 0.5317, 0.9556, 0.5202], ["O", 0.5625, 0.6472, 0.9881], ["Si", 0.2309, 0.8131, 0.559], ["O", 0.0375, 0.9654, 0.8492], ["O", 0.1883, 0.5104, 0.5386], ["O", 0.9882, 0.4672, 0.8118], ["Hf", 0.0083, 0.8276, 0.8176], ["O", 0.4079, 0.8897, 0.4582], ["O", 0.7599, 0.7024, 0.7277], ["O", 0.0524, 0.2057, 0.8323]]}, "definitions": "The barrier for holes is the channel's valence edge less the insulator's, and that for electrons is the insulator's conduction edge less the channel's. By our own rule, the glass's valence edge passes over one filled level for every 20 anions, which in oxides usually puts it 0.2 to 0.7 eV under the highest, and with nitrogen can put it further. Its conduction edge passes over up to as many empty levels that are spread over fewer than ten atoms.", "run_times": ["r²SCAN and HSE06 on the channel's crystal in our DFT code (8 atoms): 279 s on 16 vCPUs (AMD EPYC).", "melt, quench and vibrations of the glass with PET-MAD, 6 runs (105 atoms): 2,410 to 2,754 s each on 4 vCPUs (AMD EPYC).", "r²SCAN relaxation of the glass in our DFT code, 6 runs (105 atoms): 123 to 707 s each on 16 vCPUs (AMD EPYC, Intel Xeon).", "levels of the glass in our DFT code, once with HSE06 and twice with dielectric-dependent PBE0, 6 runs (105 atoms): 325 to 522 s each on 16 vCPUs (AMD EPYC).", "melt and quench of the insulator on the channel with PET-MAD, 10 runs (250 atoms): 879 to 1,473 s each on 16 vCPUs (AMD EPYC, Intel Xeon).", "r²SCAN relaxation of the stack in our DFT code, 10 runs (250 atoms): 295 to 1,118 s each on 16 vCPUs (AMD EPYC, Intel Xeon)."]}